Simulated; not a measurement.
{"formula": "Sc2W3Ge4", "space_group": "P2_1/c", "property": "orbital make-up of the electronic states", "method": {"name": "r²SCAN, with Löwdin's projections of the states", "program": "our DFT code", "known_error": "In our tests on 61 crystals, our DFT code and VASP agreed within 0.05 eV on a centre and 1 point on a share nine times in ten, but another choice of orbitals often changes a share by 10 to 60% of itself, and typically moves a centre by 0.1 eV, or by 0.3 for an early metal's d and 0.7 for a metal's p."}, "notes": ["Our DFT code projects the states on free atoms' orbitals, made orthogonal by Löwdin's method, and our own script averages over energy, so counts and shares are approximate.", "A shell's centre is the mean energy of the middle 80% of its filled states, over all its element's atoms, and its marks are the means around their 10% and 90% points. Its count includes its share of the bonds, so a formally empty shell has one too.", "Energies are from the Fermi level, and states are counted down to −17 eV. A shell may have gaps between its marks, so its centre is a mean and needn't be a level. Weight in a distant band can pull a mark far out, and the centre too.", "Densities of states are of both spins, and are converged to about 5%, except beside narrow peaks and in dips. Those at the Fermi level are averaged over about 0.1 eV, so beside a steep edge they take in its tail.", "The rest of the states lies in shells that aren't named, such as most elements' outer s, or in no orbital, as between the atoms. Most metals' empty p shells aren't projected on, so their neighbours' counts and shares take in part of that weight.", "The d shell of Sc is wide enough to take in part of the neighbours' states, so its weight in the filled states and at the Fermi level can be too high.", "These states are calculated without spin–orbit coupling, which would split W 5d."], "values": {"filled_shells": {"Sc 3d": {"electrons_per_atom": 2.0, "centre_eV": -2.59, "lower_mark_eV": -7.1, "upper_mark_eV": -0.8}, "W 5d": {"electrons_per_atom": 5.2, "centre_eV": -2.94, "lower_mark_eV": -6.6, "upper_mark_eV": -0.7}, "Ge 4s": {"electrons_per_atom": 1.3, "centre_eV": -10.02, "lower_mark_eV": -11.9, "upper_mark_eV": -6.5}, "Ge 4p": {"electrons_per_atom": 3.0, "centre_eV": -4.18, "lower_mark_eV": -7.3, "upper_mark_eV": -2.0}}, "states_at_the_fermi_level_per_eV_per_atom": 0.34, "mean_states_per_eV_per_atom_in_ranges_from_the_fermi_level": {"−1.5 to 0 eV": 0.41, "−0.3 to 0 eV": 0.44, "0 to 0.3 eV": 0.37, "0 to 1.5 eV": 0.63}, "shares_at_the_fermi_level_percent": {"W 5d": 66, "Sc 3d": 18, "Ge 4p": 10, "Ge 4s": 1, "the rest": 5}, "states_at_the_fermi_level_per_eV_per_atom_of_its_element": {"Sc 3d": 0.27, "W 5d": 0.66, "Ge 4s": 0.008, "Ge 4p": 0.077}}, "structure": {"cell": {"a": 6.802, "b": 6.893, "c": 6.704, "beta": 109.22}, "sites": [["Sc", "4e", 0.3107, 0.173, 0.4458], ["W", "2a", 0, 0, 0], ["W", "4e", 0.2524, 0.6586, 0.2556], ["Ge", "4e", 0.0039, 0.1369, 0.6324], ["Ge", "4e", 0.4133, 0.5421, 0.6516]], "relaxed_in": "r²SCAN", "starting_structure": "a calculated one from the Alexandria database"}, "ground_state": {"method": "r²SCAN", "program": "our DFT code", "energy_above_hull_meV_per_atom": 48, "magnetic_order": "none"}, "notes_on_the_results": {"notes": ["Within 1.5 eV of the Fermi level the density of states, per eV and atom and averaged over about 0.1 eV, is highest (0.98) at the upper end of that range. Within 1.5 eV of the Fermi level it is lowest (0.14) at −0.65 eV."]}, "run_times": {"this_property": ["Our DFT code, r²SCAN single point with density of states (18 atoms, 180 k-points, 1,100-point k-mesh for the density of states): 2.0 min on 16 vCPUs (Intel Xeon)."]}}